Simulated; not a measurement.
{"formula": "AuNpI6", "space_group": "C2/m", "property": "plasma frequency and Fermi velocity", "method": {"name": "r²SCAN+rVV10", "program": "The DFT code and BoltzTraP2 26.3.1", "known_error": "In our tests on 28 metals, its plasma frequencies missed the measured ones by 13% in the median and were mostly too high, most of all in the magnets Fe and FeSn, at 1.7 and 2.6 times the measured."}, "notes": ["BoltzTraP2 interpolated the bands from 553 irreducible k-points. The sums over the Fermi surface are at 300 K, without spin–orbit coupling. The plasma frequency is Drude's, unscreened. All electrons are taken to have one mean free path λ, which isn't calculated. Correlations that make electrons heavier are left out.", "In reality an actinide's 5f bands are much changed by spin–orbit coupling and by correlation, which are left out, so these figures are only a rough guide wherever those bands reach the Fermi level.", "These are the figures of the magnetic order that is given, and can change much with that order.", "The remaining notes are on the crystal's structure and ground state.", "A partly filled 5f shell has several states in r²SCAN, and a calculation can end in one that is up to 0.1 eV per atom above the lowest, with another gap and another ranking of the magnetic orders.", "The ground state's moments on neptunium are the spins alone, without the orbital moments that spin–orbit coupling brings. The real moments on neptunium, and their order, may be quite different, or they may vanish.", "r²SCAN puts the filled 5f levels of neptunium too high and the empty ones too low, which can close a gap, and then makes its magnetic order unreliable.", "Without a U, r²SCAN+rVV10 can turn an insulating oxide or halide with moments into a metal.", "r²SCAN+rVV10 can give a metal moments that are too large, or that the real one lacks, and can choose the wrong order."], "caution": "Some of these results are doubtful; see the notes after them.", "structure": {"cell": {"a": 7.506, "b": 12.301, "c": 7.587, "beta": 114.72}, "sites": [["Au", "2a", 0, 0, 0], ["Np", "2d", 0, 0.5, 0.5], ["I", "4i", 0.2727, 0, 0.7318], ["I", "8j", 0.225, 0.1688, 0.2342]], "relaxed_in": "r²SCAN+rVV10", "starting_structure": "a calculated one from the Alexandria database"}, "values": {"plasma_frequency_eV": 0.56, "rms_fermi_velocity_1e5_m_per_s": 1.4, "resistivity_times_mean_free_path_1e-16_ohm_m2": 251, "lowest_plasma_frequency_eV": 0.14, "highest_plasma_frequency_eV": 0.79, "resistivity_times_mean_free_path_along_best_axis_1e-16_ohm_m2": 130, "resistivity_times_mean_free_path_along_worst_axis_1e-16_ohm_m2": null, "spin_polarisation_of_current_percent": -31}, "ground_state": {"method": "r²SCAN+rVV10", "program": "dft", "energy_above_hull_meV_per_atom": 71, "magnetic_order": "ferrimagnetic", "kind_of_order_is_decided_in_this_method": false}, "notes_on_the_results": {"notes": ["The plasma frequency is 0.79 eV at 2° from [101], 0.54 along b and 0.14 at 3° from [10−1], with a root mean square of 0.56.", "The resistivity times λ is 130 × 10⁻¹⁶ Ω m² along [101], 260 along b and 2400 at 2° from [10−1], with a harmonic mean of 251. A product of over 999 isn't given as a value, since it is only rough, and the k-mesh's noise can make it far too low.", "The mean plasma frequency is 0.33 eV for the majority spin and 0.45 eV for the minority spin, which add in squares. In these sums the two spins have 0.15 and 0.09 states per eV and atom, with root-mean-square velocities of 1.03 and 1.88 × 10⁵ m/s. With one relaxation time, the current's spin polarisation is 31%, in favour of the minority spin.", "A plasma frequency under 0.2 eV may be mostly the k-mesh's noise.", "In this method it has few carriers, whose number rests on a slight overlap of the bands, so these figures are only rough.", "The remaining notes are on the crystal's structure and ground state.", "The magnetic order is undecided, since the lowest states are too close to rank with confidence."]}, "run_times": {"this_property": ["r²SCAN+rVV10 single point with band energies, 5 runs (8 atoms, 288 k-points, spin-polarised): from 1.9 min (bands at 320 k-points) to 5.7 min (bands at 553 k-points) on 16 vCPUs, summing to 20 min.", "BoltzTraP2, band interpolation and Boltzmann transport, 3 runs (8 atoms, 4 bands): from 2 s (77 irreducible k-points) to 4 s (553 irreducible k-points) on 4 vCPUs (AMD EPYC), summing to 8 s.", "Together these used 5.4 vCPU-hours."]}}